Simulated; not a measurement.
{"title": "SnCl₄(g) → SnCl₃* + Cl*, at an adatom and the nearest rest atom (bare Ge and bare Ge) on Ge(111)-2×2 with adatoms", "sort": "dissociative adsorption", "process": "epitaxy on Ge from the vapour, or its doping, pretreatment or contamination", "equation": "SnCl₄(g) → SnCl₃* + Cl*", "surface": "Ge(111)-2×2 with adatoms: one adatom over a second-layer atom (the T4 site) and one rest atom in each 2×2 unit, as a model of the clean face's larger reconstruction. It is clean. The site is an adatom and the nearest rest atom (Ge and Ge), which are bare. In the equation, * marks a group on the surface.", "molecules": ["tin tetrachloride"], "series": [{"series": "dissociative adsorption, as the reaction changes (crystal: Ge; face: (111)-2×2 with adatoms; cover of the other sites: none; at an adatom and the nearest rest atom (bare Ge and bare Ge))", "what_changes": "the reaction", "here": "SnCl₄(g) → SnCl₃* + Cl*"}, {"series": "dissociative adsorption, as the crystal changes (reaction: SnCl₄(g) → SnCl₃* + Cl*; face: (111)-2×2 with adatoms; cover of the other sites: none; site: an adatom and the nearest rest atom)", "what_changes": "the crystal", "here": "Ge, at an adatom and the nearest rest atom (bare Ge and bare Ge)"}], "method": {"slab": "The slab has 8 atomic layers, and was built at the bulk's r²SCAN+rVV10 lattice constants. Its lowest two layers are held, as is the underside's ending of H. The top's reconstruction and cover were chosen, and weren't tested against others. For this record DFT relaxed all but the 36 held atoms of the slab's 111 (Ge₉₉H₁₂), in a periodic cell of 13.86 by 13.86 Å at 60° (1.66 nm²) that is 32.5 Å high.", "dft": "Plane-wave PAW DFT in our DFT code, with a cutoff of 510 eV (around which the plane waves fade out), a 2×2 mesh of k-points shifted from Γ by 0.5 and 0.5 of a step, Gaussian smearing of 0.02 eV and a dipole correction. Each gas is one molecule in a box, at the same cutoff. Structures were converged on r²SCAN+rVV10's own forces, to 0.03 eV/Å unless a doubt says otherwise, by our optimiser, in which a learned potential only chooses the next point. Each energy is then a single point with a search for lower electronic states, magnetic ones included. The values in HSE06-D3(BJ), rev-vdW-DF2 and RPBE are such single points on r²SCAN+rVV10's structures, and not those methods' own minima or saddles. RPBE has no dispersion term, so can put a state that dispersion binds, as it does a large adsorbed molecule, far too high.", "search": "Paths were searched with the potential PET-MAD (PET-MAD-S 1.6, learned from r²SCAN without spin), with D3(BJ) added. From 4 choices of reacting atoms it relaxed 106 poses with the bonds half made, tried to climb from 16 of them to saddles, and drove the bonds from 10 other starts, and found 8 paths, repeats included. The choices were of these sorts: SnCl₃ goes to the Ge adatom and Cl to the Ge rest atom; SnCl₃ goes to the Ge rest atom and Cl to the Ge adatom. 2 of the lowest paths were then tried in DFT. The record gives one that runs downhill from the gas if there is one, and otherwise the lowest, preferring those without side reactions. Each saddle has a negative curvature in DFT, and was followed down on both sides. A lower path, or another reaction altogether, may exist. Any barrier between the gas and the path's start wasn't searched for in DFT.", "zero_point_terms": "They are harmonic, from the vibrations of 16 atoms at and around the reacting bonds, with all the others held. Each is for r²SCAN+rVV10's own states, and needn't suit a method whose value is between others.", "warnings": "The optimiser's points go through the program's interface for dynamics, which can warn of a trajectory's energy whenever the search jumps to an unrelated structure. A real change of electronic state at a given structure shows against its single point, and is then listed as a doubt."}, "known_errors": ["This sort of step missed our check against measurements. Against 3 measured activation energies of hydrides' and HCl's sticking on Si(001) and Ge(001), with zero-point terms added and the lowest of our mechanisms for each, r²SCAN+rVV10 was off by 0.33 eV on average (98% of their mean size), and too low in each. On the same structures the error was 0.26 eV (77%) in HSE06-D3(BJ), 0.21 eV (62%) in rev-vdW-DF2, 0.19 eV (57%) in RPBE. An apparent activation energy of sticking is only a rough measure of the saddle's energy from the gas.", "In 94 random steps of this kind, a second search with two to four times the tries found a path more than 0.1 eV lower, or one with no barrier, in 6, where barriers averaged 1.0 eV. Six slower ones hadn't ended, and neither search can find a mechanism that wasn't among its routes.", "On our structures, mostly of non-metals, VASP's single points repeated 133 of r²SCAN+rVV10's barriers to 0.008 eV on average (1% of their mean size), and 159 reaction energies to 0.012 eV (1%). A finer k-mesh moved such values by under 0.01 eV on average (under 1%), and by 0.17 eV at most.", "Energies are electronic ones, extrapolated to no smearing, with no zero-point, thermal or entropy terms and no spin–orbit coupling. They hold for this slab and coverage, and the slab's size wasn't varied for this case."], "reacting_bonds": {"site_and_mechanism": "SnCl₃ goes to the Ge rest atom and Cl to the Ge adatom", "bonds_to_form": ["Sn112–Ge3", "Cl113–Ge110"], "bonds_to_break": ["Sn112–Cl113"], "bonds_free_to_break_or_stay": ["Ge110–Ge4"]}, "outcome": "One saddle was found on the path.", "values": [{"quantity": "barrier", "definition": "The energy of the saddle less that of the path's start.", "eV": {"r²SCAN+rVV10": 0.04, "HSE06-D3(BJ)": 0.04, "rev-vdW-DF2": 0.03, "RPBE": 0.04}, "agreement": "The slab's 3 methods with dispersion span 0.01 eV.", "zero_point_term_to_add_eV": {"r²SCAN+rVV10": 0.0}}, {"quantity": "saddle's energy from the gas", "definition": "The energy of the saddle less that of the reactants apart. It's negative where the saddle lies below the gas's level.", "eV": {"r²SCAN+rVV10": -1.18, "HSE06-D3(BJ)": -1.42, "rev-vdW-DF2": -1.07, "RPBE": -0.03}, "agreement": "The slab's 3 methods with dispersion agree on the sign, and span 0.35 eV, or 30% of r²SCAN+rVV10's value.", "zero_point_term_to_add_eV": {"r²SCAN+rVV10": 0.01}}, {"quantity": "reverse barrier", "definition": "The energy of the saddle less that of the path's end.", "eV": {"r²SCAN+rVV10": 0.86, "HSE06-D3(BJ)": 0.99, "rev-vdW-DF2": 0.75, "RPBE": 1.01}, "agreement": "The slab's 3 methods with dispersion span 0.24 eV, or 28% of r²SCAN+rVV10's value.", "zero_point_term_to_add_eV": {"r²SCAN+rVV10": -0.01}}, {"quantity": "adsorption energy", "definition": "The energy of the path's start less that of the reactants apart. It's negative where the gas binds, before it reacts. Only places near the reacting sites were searched.", "eV": {"r²SCAN+rVV10": -1.22, "HSE06-D3(BJ)": -1.46, "rev-vdW-DF2": -1.1, "RPBE": -0.07}, "agreement": "The slab's 3 methods with dispersion agree on the sign, and span 0.36 eV, or 30% of r²SCAN+rVV10's value. RPBE, without dispersion, has the same sign as r²SCAN+rVV10.", "zero_point_term_to_add_eV": {"r²SCAN+rVV10": 0.01}}, {"quantity": "reaction energy", "definition": "The energy of the path's end less that of the reactants apart. It's negative where the step releases energy. The product is the minimum in which this path ends, and may not be the lowest.", "eV": {"r²SCAN+rVV10": -2.04, "HSE06-D3(BJ)": -2.4, "rev-vdW-DF2": -1.82, "RPBE": -1.03}, "agreement": "The slab's 3 methods with dispersion agree on the sign, and span 0.58 eV, or 28% of r²SCAN+rVV10's value. RPBE, without dispersion, has the same sign as r²SCAN+rVV10.", "zero_point_term_to_add_eV": {"r²SCAN+rVV10": 0.02}}], "rate_constants": {"about": "log₁₀ of rates in s⁻¹ over one saddle at one site, by harmonic transition-state theory. Each takes its method's energies, and r²SCAN+rVV10's quantum vibrations of the atoms that the zero-point terms cover, with those under 50 cm⁻¹ raised to that. The spread is that of the methods with dispersion. It isn't the whole error, since tunnelling, other paths, anharmonic motion and the other atoms' entropy are left out. None is given where a barrier is too low for the theory, or from a molecule that the method binds by under 3kT. They haven't been checked against measurements, and aren't rates of growth or etching.", "tables": [{"of": "From the path's start over the saddle. The molecule can desorb instead, so this doesn't rank gases by how readily they react.", "rates": [{"celsius": 300, "log10_per_second": {"r²SCAN+rVV10": 11.7, "HSE06-D3(BJ)": 11.7, "rev-vdW-DF2": null, "RPBE": null}}, {"celsius": 400, "log10_per_second": {"r²SCAN+rVV10": 11.8, "HSE06-D3(BJ)": 11.8, "rev-vdW-DF2": null, "RPBE": null}}, {"celsius": 500, "log10_per_second": {"r²SCAN+rVV10": 11.8, "HSE06-D3(BJ)": 11.8, "rev-vdW-DF2": null, "RPBE": null}}]}, {"of": "Backwards from the path's end over the saddle.", "rates": [{"celsius": 300, "log10_per_second": {"r²SCAN+rVV10": 4.6, "HSE06-D3(BJ)": 3.5, "rev-vdW-DF2": 5.6, "RPBE": 3.3}, "spread_in_decades": 2.1}, {"celsius": 400, "log10_per_second": {"r²SCAN+rVV10": 5.7, "HSE06-D3(BJ)": 4.7, "rev-vdW-DF2": 6.6, "RPBE": 4.6}, "spread_in_decades": 1.9}, {"celsius": 500, "log10_per_second": {"r²SCAN+rVV10": 6.5, "HSE06-D3(BJ)": 5.7, "rev-vdW-DF2": 7.3, "RPBE": 5.6}, "spread_in_decades": 1.6}]}]}, "notes": ["In the potential, 4 of the 8 paths that were found reached the product with no saddle."], "states": {"about": "All of these are r²SCAN+rVV10's, unless a key names another method. An atom's number is its place in the cell, and a bonded neighbour is any atom within about 1.3 times the sum of the covalent radii, which at a saddle can be a mere contact. Energies count from the surface before the step, with any arriving gas far away. An imaginary wavenumber is from DFT's curvature along a direction that the optimiser's model gave, so its size is a lower limit. Bader's charges are left out where their basins were doubtful, and on a slab with covalent bonds between like atoms, where their signs can mislead. Löwdin's are on another scale, and are too positive by the electrons that their orbitals miss, as their mean shows. A slab's gap and edges are those of the whole thin slab at its k-points, surface states and underside included, so they aren't the material's own. Those points omit Γ, so they can overstate even the slab's gap, and serve only to compare states. Where a molecule has no bound empty level, its LUMO is a state of its box. The dipole is the whole cell's, and is positive where its positive end is on top.", "in_order": [{"state": "the surface before the step", "is": "a minimum", "lengths_Å": {"Ge110–Ge4": 2.63}, "bonded_neighbours_Å": {"Ge3": "Ge14 2.48, Ge17 2.48, Ge15 2.48", "Ge4": "Ge16 2.49, Ge13 2.50, Ge18 2.50, Ge110 2.63", "Ge110": "Ge16 2.59, Ge2 2.62, Ge4 2.63, Ge6 2.63"}, "loewdin_charges_e": {"Ge3": -0.09, "Ge4": 0.03, "Ge110": 0.11, "mean of all atoms": 0.03}, "gap_eV": {"r²SCAN+rVV10": 0.6, "HSE06-D3(BJ)": 0.87}, "band_edges_from_the_vacuum_eV": {"r²SCAN+rVV10": {"highest_filled": -4.81, "lowest_empty": -4.21}, "HSE06-D3(BJ)": {"highest_filled": -4.88, "lowest_empty": -4.0}}, "dipole_e_Å": -0.27}, {"state": "the arriving gas", "is": "a molecule of SnCl₄", "lengths_Å": {"Sn112–Cl113": 2.29}, "bonded_neighbours_Å": {"Sn112": "Cl113 2.29, Cl116 2.30, Cl114 2.30, Cl115 2.30", "Cl113": "Sn112 2.29"}, "loewdin_charges_e": {"Sn112": 1.33, "Cl113": -0.27, "mean of all atoms": 0.05}, "homo_lumo_gap_eV": {"r²SCAN+rVV10": 4.75, "HSE06-D3(BJ)": 5.72}}, {"state": "the path's start", "is": "a minimum", "energy_eV": -1.22, "lengths_Å": {"Sn112–Ge3": 2.69, "Cl113–Ge110": 4.26, "Sn112–Cl113": 2.44, "Ge110–Ge4": 2.64}, "bonded_neighbours_Å": {"Ge3": "Ge15 2.43, Ge14 2.43, Ge17 2.44, Sn112 2.69", "Ge4": "Ge16 2.48, Ge13 2.50, Ge18 2.50, Ge110 2.64", "Ge110": "Ge2 2.61, Ge6 2.61, Ge16 2.62, Ge4 2.64", "Sn112": "Cl116 2.34, Cl114 2.43, Cl113 2.44, Cl115 2.45, Ge3 2.69", "Cl113": "Sn112 2.44"}, "loewdin_charges_e": {"Ge3": -0.05, "Ge4": 0.03, "Ge110": 0.18, "Sn112": 1.08, "Cl113": -0.38, "mean of all atoms": 0.03}, "gap_eV": {"r²SCAN+rVV10": 0.62, "HSE06-D3(BJ)": 0.9}, "dipole_e_Å": -1.35}, {"state": "the saddle", "is": "a saddle", "energy_eV": -1.18, "lengths_Å": {"Sn112–Ge3": 2.69, "Cl113–Ge110": 3.48, "Sn112–Cl113": 2.47, "Ge110–Ge4": 2.65}, "angles_deg": {"Cl113–Sn112–Ge3": 87, "Sn112–Cl113–Ge110": 112, "Ge4–Ge110–Cl113": 156}, "imaginary_wavenumber_per_cm": 30, "bonded_neighbours_Å": {"Ge3": "Ge15 2.43, Ge14 2.43, Ge17 2.45, Sn112 2.69", "Ge4": "Ge16 2.49, Ge18 2.50, Ge13 2.50, Ge110 2.65", "Ge110": "Ge2 2.59, Ge6 2.63, Ge16 2.63, Ge4 2.65", "Sn112": "Cl116 2.34, Cl114 2.38, Cl113 2.47, Cl115 2.49, Ge3 2.69", "Cl113": "Sn112 2.47"}, "loewdin_charges_e": {"Ge3": -0.04, "Ge4": 0.02, "Ge110": 0.21, "Sn112": 1.07, "Cl113": -0.39, "mean of all atoms": 0.03}, "gap_eV": {"r²SCAN+rVV10": 0.61, "HSE06-D3(BJ)": 0.89}, "dipole_e_Å": -1.34}, {"state": "the path's end", "is": "a minimum", "energy_eV": -2.04, "lengths_Å": {"Sn112–Ge3": 2.61, "Cl113–Ge110": 2.18, "Sn112–Cl113": 4.81, "Ge110–Ge4": 2.63}, "bonded_neighbours_Å": {"Ge3": "Ge15 2.43, Ge14 2.43, Ge17 2.43, Sn112 2.61", "Ge4": "Ge16 2.47, Ge13 2.51, Ge18 2.51, Ge110 2.63", "Ge110": "Cl113 2.18, Ge6 2.62, Ge2 2.62, Ge4 2.63, Ge16 2.88", "Sn112": "Cl116 2.34, Cl114 2.34, Cl115 2.35, Ge3 2.61", "Cl113": "Ge110 2.18"}, "loewdin_charges_e": {"Ge3": -0.07, "Ge4": 0.0, "Ge110": 0.33, "Sn112": 1.02, "Cl113": -0.21, "mean of all atoms": 0.03}, "gap_eV": {"r²SCAN+rVV10": 0.54, "HSE06-D3(BJ)": 0.81}, "dipole_e_Å": -0.97}]}, "structures": {"about": "Positions in Å of the reacting groups and the atoms that hold them, with the vacuum along +z. The slab is periodic in its plane, so two bonded atoms may be printed a cell apart. The minima and saddles are r²SCAN+rVV10's.", "the path's start": "Ge2 9.32 0.10 18.05; Ge3 5.76 2.00 18.32; Ge4 12.60 2.00 18.06; Ge6 9.32 3.91 18.06; Ge13 13.75 -0.14 17.52; Ge14 6.91 0.03 17.47; Ge15 3.49 2.01 17.46; Ge16 10.41 2.02 16.87; Ge17 6.90 3.98 17.47; Ge18 13.76 4.15 17.52; Ge110 10.38 2.00 19.49; Sn112 5.74 2.00 21.02; Cl113 6.99 -0.10 20.98; Cl114 6.98 4.09 21.00; Cl115 3.30 2.01 20.94; Cl116 5.69 1.98 23.36", "the saddle": "Ge2 9.34 0.10 18.02; Ge3 5.74 1.98 18.32; Ge4 12.60 2.01 18.07; Ge6 9.32 3.91 18.09; Ge13 13.75 -0.13 17.51; Ge14 6.92 0.03 17.47; Ge15 3.47 2.02 17.45; Ge16 10.42 2.04 16.87; Ge17 6.90 3.97 17.50; Ge18 13.76 4.15 17.52; Ge110 10.38 1.96 19.50; Sn112 5.65 2.04 21.00; Cl113 7.58 0.49 20.97; Cl114 6.58 4.23 21.21; Cl115 3.18 2.29 20.82; Cl116 5.34 1.52 23.26", "the path's end": "Ge2 9.38 0.17 18.14; Ge3 5.77 2.00 18.04; Ge4 12.50 2.00 18.11; Ge6 9.38 3.84 18.13; Ge13 13.72 -0.11 17.54; Ge14 6.98 -0.03 17.45; Ge15 3.42 2.01 17.42; Ge16 10.39 2.01 16.83; Ge17 6.97 4.03 17.45; Ge18 13.72 4.12 17.54; Ge110 10.40 2.01 19.71; Sn112 5.75 2.00 20.65; Cl113 10.40 2.01 21.88; Cl114 6.80 3.88 21.58; Cl115 3.58 2.00 21.54; Cl116 6.80 0.13 21.58"}, "run_times": ["relaxations with the learned potential PET-MAD and D3(BJ) (111 atoms): 57 s on 8 vCPUs (AMD EPYC).", "search for the step's paths with the learned potential PET-MAD and D3(BJ) (116 atoms): 2,574 s on 16 vCPUs (AMD EPYC).", "r²SCAN+rVV10 relaxation in our DFT code, with the learned potential PET-MAD choosing the steps, 2 runs (111 to 116 atoms): 125 to 662 s each on 16 vCPUs (AMD EPYC, Intel Xeon).", "r²SCAN+rVV10 single point in our DFT code, with a search for lower electronic states, 5 runs (111 to 116 atoms): 721 to 789 s each on 16 vCPUs (AMD EPYC, Intel Xeon).", "r²SCAN+rVV10 relaxation of a molecule in our DFT code, with the learned potential PET-MAD choosing the steps (5 atoms): 12 s on 8 vCPUs (AMD EPYC).", "r²SCAN+rVV10 single point of a molecule in our DFT code, with a search for lower electronic states (5 atoms): 16 s on 8 vCPUs (AMD EPYC).", "r²SCAN+rVV10 search for saddles and their ends in our DFT code, with the learned potential PET-MAD choosing the steps (116 atoms): 3,583 s on 16 vCPUs (AMD EPYC).", "rev-vdW-DF2 single point of a molecule in our DFT code, with a search for lower electronic states (5 atoms): 15 s on 8 vCPUs (AMD EPYC).", "RPBE single point of a molecule in our DFT code, with a search for lower electronic states (5 atoms): 8 s on 8 vCPUs (AMD EPYC).", "HSE06-D3(BJ) single point of a molecule in our DFT code, with a search for lower electronic states (5 atoms): 21 s on 8 vCPUs (AMD EPYC).", "rev-vdW-DF2 single point in our DFT code, with a search for lower electronic states (111 atoms): 736 s on 16 vCPUs (Intel Xeon).", "RPBE single point in our DFT code, with a search for lower electronic states (111 atoms): 1,176 s on 16 vCPUs (Intel Xeon).", "HSE06-D3(BJ) single point in our DFT code, with a search for lower electronic states (111 atoms): 895 s on 32 vCPUs (Intel Xeon).", "rev-vdW-DF2 single points on 3 structures in our DFT code, with a search for lower electronic states (116 atoms): 1,327 s on 16 vCPUs (Intel Xeon 6975P-C).", "RPBE single points on 3 structures in our DFT code, with a search for lower electronic states (116 atoms): 2,386 s on 16 vCPUs (AMD EPYC 9755).", "HSE06-D3(BJ) single points on 3 structures in our DFT code, with a search for lower electronic states (116 atoms): 117 s on one H100.", "r²SCAN+rVV10 force constants by finite differences in our DFT code, 4 runs (111 to 116 atoms): 2,584 to 6,203 s each on 16 vCPUs (AMD EPYC, AMD EPYC 9755, Intel Xeon 6975P-C).", "r²SCAN+rVV10 force constants by finite differences in our DFT code (5 atoms): 138 s on 8 vCPUs (AMD EPYC)."]}